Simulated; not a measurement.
{"material": "amorphous SiO₂/largely crystalline HfO₂ with an oxide layer of 75% Sr and 25% Mo", "family": "dipole layers between amorphous silica and largely crystalline hafnia", "design": {"dopant": "Sr", "codopant": "Mo", "share": 25}, "added_cations_1e14_per_cm2": {"Mo": 1.81, "Sr": 5.44}, "method": "Learned potentials made this structure. NEP89 quenched the two films, and PET-MAD relaxed them, and then, with every mass set to 25 u, melted the middle of the stack at 5000 K, held it at 3200 K for 4.5 ps, cooled it to 1400 K in 9 ps and then to 100 K, and relaxed it. r²SCAN at 500 eV (PAW, Γ point, dipole correction) then relaxed it for up to 12 steps, towards 0.12 eV/Å. Atoms tagged 0 stayed where the potentials put them, and those tagged 2 moved as one body. The undoped stacks' and crystalline oxides' values were calculated beforehand in the DFT code, with the same PAW files. A threshold shift is the vacuum step of a blank, which is the same stack with a layer of HfO₂, less this stack's.", "check_against_measurements": "This method missed its check: for six elements, differences between mean shifts were 0.32 V off, where 0.25 was allowed and predicting no change gives 0.44. That supports a large change's direction, and not its size. The other quantities are unchecked. No measured shift was compared for Mo. Measured with Sr alone, in other stacks: the most negative of five caps of unknown dose (Kirsch et al., Applied Physics Letters, 2008), whose shifts were 0.25 to 0.6 V in size (Sivasubramani et al., VLSI Symposium 2007).", "limits": "There is no silicon channel, gate metal or fixed charge, and the layer was put at the interface by hand. The potentials have no explicit long-range electrostatics. PET-MAD's energies favour large dipoles more than r²SCAN's do, so it probably exaggerates differences between layers. The slab's free faces can set its gap. The melt's height is fixed by an assumed volume for each oxide, which the added thickness mostly repeats.", "note": "This is one small glass. Its step scatters from glass to glass by 0.6 to 1.2 V, depending on the layer, so only the mean of many is a prediction. A state's shares are as the DFT code divides it among the atoms, and another division would give other shares.", "zero_of_the_shifts": "The blank only adds HfO₂ to HfO₂, which should shift nothing, yet its vacuum step lies 0.26 ± 0.05 V from that of the stack with no layer, for an unknown cause. So the zero of these shifts is unsure by about that much, and those from the blank were mostly more negative than the measured ones.", "threshold_shift_of_all_cells_V": {"mean": -0.851, "standard_error": 0.081, "cells": 127, "mean_from_the_stack_with_no_layer": -0.588}, "r2SCAN": {"vacuum_step_hafnia_less_silica_eV": -0.384, "slab_gap_eV": 2.814, "highest_filled_state_shares": {"O": 0.94, "Si": 0.0, "Hf": 0.04, "Sr": 0.02, "Mo": 0.0}, "lowest_empty_state_shares": {"O": 0.42, "Si": 0.01, "Hf": 0.0, "Sr": 0.02, "Mo": 0.56}, "threshold_shift_V": -1.293, "largest_force_left_eV_per_angstrom": 0.108, "dopants": {"Mo": {"effective_coordination_number": 4.28, "oxygen_bond_angstrom": 1.798, "share_of_its_oxygens_on_Si": 0.11, "share_of_its_oxygens_on_Hf": 0.33}, "Sr": {"effective_coordination_number": 5.62, "oxygen_bond_angstrom": 2.555, "share_of_its_oxygens_on_Si": 0.59, "share_of_its_oxygens_on_Hf": 0.38}}, "Si_O_Si_bridges": 41, "oxygens_on_one_Si": 14, "O_O_bonds": 0}, "structure_from_the_learned_potentials": {"cell_angstrom": [10.5, 10.5, 30.0], "elements": "O O O O Si O O Si Si Si O O Si O O O O Si Si O O O O O Si Si O Si O O O O O Si Si Si O Si Si Si Si O O O O O O Si O O O O O O O O O O Si Si Si O O Si O O Si O O O Si O O O Hf O O Hf O O O Hf O O Hf O Hf Hf O O O O Hf Hf Hf O O O Hf Hf O O O O O O O Hf Hf Hf Hf O O Hf Hf O O O O Hf O O Hf Hf O Hf O Hf O O O Hf O O O O O O Hf O O O O O O O O Sr Mo Sr Sr O O Sr O O O O Sr O Sr Mo O O", "tags": "01001011111001110110111010011010100000000111001001101010000100000110111021211212122221222112111221122222221111111222111112112112121212122222121111111111111111111111", "positions_angstrom": [[6.782, 2.084, 7.642], [7.274, 6.107, 10.322], [2.41, 1.189, 8.44], [6.141, 0.869, 5.403], [1.725, 5.037, 12.525], [6.708, 7.78, 6.671], [4.151, 7.235, 18.58], [9.796, 5.124, 19.272], [10.317, 5.198, 9.991], [6.906, 8.835, 12.064], [0.609, 4.245, 13.466], [4.824, 8.987, 5.524], [7.979, 6.825, 7.089], [5.0, 2.186, 12.122], [4.702, 6.194, 9.981], [9.288, 4.137, 10.476], [10.348, 5.186, 8.324], [2.468, 0.428, 9.909], [8.375, 7.232, 9.969], [9.706, 1.882, 8.045], [1.5, 0.907, 11.059], [7.858, 8.945, 13.336], [7.956, 8.563, 10.819], [5.014, 4.557, 7.84], [5.264, 0.862, 11.194], [10.426, 5.354, 6.709], [1.465, 5.712, 6.257], [0.625, 3.222, 14.794], [2.056, 9.343, 9.536], [2.702, 5.34, 8.535], [5.52, 4.876, 12.046], [10.083, 3.88, 6.153], [1.794, 3.452, 15.83], [9.359, 0.531, 8.879], [7.016, 2.098, 6.03], [4.957, 0.007, 6.131], [5.346, 5.989, 5.581], [6.513, 0.741, 8.5], [1.21, 9.049, 8.163], [5.143, 7.518, 6.191], [9.977, 2.309, 6.499], [8.541, 8.174, 15.677], [0.786, 1.157, 19.166], [0.031, 3.818, 18.584], [9.336, 6.486, 6.214], [7.905, 10.429, 8.518], [3.95, 0.278, 10.511], [2.366, 6.455, 7.408], [0.948, 1.643, 6.164], [5.992, 10.148, 11.979], [6.211, 1.288, 9.977], [7.331, 5.355, 7.278], [9.864, 6.784, 10.45], [8.602, 1.874, 5.69], [4.098, 3.651, 10.169], [1.222, 7.476, 7.953], [6.362, 3.542, 5.63], [3.753, 7.246, 7.054], [2.174, 0.802, 6.844], [5.872, 6.155, 11.089], [5.979, 4.816, 6.559], [10.334, 9.829, 8.438], [5.356, 10.391, 7.729], [4.13, 4.898, 9.156], [1.809, 9.721, 6.816], [1.186, 5.016, 10.958], [4.416, 3.653, 11.769], [3.577, 0.885, 6.023], [9.382, 0.664, 10.46], [3.069, 4.058, 12.548], [7.507, 9.21, 14.968], [8.545, 7.534, 8.409], [7.633, 5.599, 22.771], [5.974, 8.717, 15.173], [2.381, 6.718, 23.067], [5.888, 4.202, 20.322], [7.021, 7.78, 18.049], [9.383, 1.467, 23.068], [7.694, 4.377, 16.562], [7.631, 8.126, 22.579], [2.43, 6.862, 21.02], [4.131, 4.135, 24.167], [4.123, 2.878, 22.584], [5.882, 8.091, 24.53], [2.381, 1.47, 23.069], [4.088, 1.775, 18.853], [5.883, 6.717, 23.062], [4.131, 9.384, 24.165], [2.384, 5.284, 24.597], [10.122, 6.13, 16.596], [4.838, 4.178, 14.923], [0.628, 8.125, 22.581], [9.22, 0.376, 19.231], [2.641, 0.379, 19.476], [4.208, 3.149, 20.447], [5.885, 5.283, 24.591], [0.63, 2.876, 22.586], [7.389, 9.852, 19.782], [5.042, 8.068, 16.978], [5.883, 1.467, 23.067], [9.382, 2.84, 24.539], [2.379, 8.092, 24.537], [5.882, 0.031, 24.594], [2.383, 0.033, 24.595], [4.131, 0.352, 22.775], [7.631, 2.875, 22.583], [8.418, 5.875, 18.835], [8.224, 6.458, 16.834], [7.517, 3.119, 20.513], [0.663, 2.862, 20.33], [5.849, 0.476, 19.144], [4.433, 9.926, 20.166], [9.284, 6.986, 21.02], [0.632, 9.38, 24.166], [7.632, 9.38, 24.164], [9.383, 0.03, 24.595], [0.915, 1.785, 13.899], [7.485, 1.893, 18.876], [5.928, 7.222, 20.834], [8.214, 1.959, 16.272], [9.299, 0.785, 17.348], [7.632, 0.35, 22.777], [4.023, 7.932, 20.38], [7.674, 7.791, 19.978], [9.381, 8.088, 24.533], [0.609, 7.781, 20.456], [4.601, 4.254, 17.704], [7.634, 4.133, 24.164], [5.865, 1.7, 20.928], [9.381, 5.282, 24.593], [3.46, 0.439, 13.866], [0.632, 4.132, 24.17], [0.527, 6.187, 19.275], [5.881, 2.843, 24.535], [9.771, 8.989, 19.495], [0.632, 0.349, 22.776], [0.634, 5.597, 22.777], [2.381, 2.842, 24.541], [9.384, 6.716, 23.064], [4.123, 8.127, 22.581], [2.476, 1.578, 21.009], [4.131, 5.601, 22.776], [2.078, 9.025, 19.724], [3.391, 7.515, 15.962], [6.201, 2.424, 16.414], [6.045, 6.21, 16.196], [9.592, 2.914, 15.192], [4.448, 6.587, 14.085], [1.796, 0.221, 14.263], [0.934, 7.464, 15.216], [4.012, 1.568, 16.151], [5.006, 10.079, 17.52], [2.078, 6.439, 13.179], [2.142, 5.103, 17.74], [5.898, 7.493, 12.055], [1.829, 10.484, 15.982], [9.348, 4.236, 20.615], [9.347, 1.647, 20.877], [0.092, 9.25, 11.276], [7.716, 0.314, 15.225], [10.217, 2.453, 11.681], [5.776, 4.32, 16.402], [2.414, 3.919, 20.02], [0.991, 9.319, 13.52]]}, "structure_after_r2SCAN": {"cell_angstrom": [10.5, 10.5, 30.0], "elements": "O O O O Si O O Si Si Si O O Si O O O O Si Si O O O O O Si Si O Si O O O O O Si Si Si O Si Si Si Si O O O O O O Si O O O O O O O O O O Si Si Si O O Si O O Si O O O Si O O O Hf O O Hf O O O Hf O O Hf O Hf Hf O O O O Hf Hf Hf O O O Hf Hf O O O O O O O Hf Hf Hf Hf O O Hf Hf O O O O Hf O O Hf Hf O Hf O Hf O O O Hf O O O O O O Hf O O O O O O O O Sr Mo Sr Sr O O Sr O O O O Sr O Sr Mo O O", "tags": "01001011111001110110111010011010100000000111001001101010000100000110111021211212122221222112111221122222221111111222111112112112121212122222121111111111111111111111", "positions_angstrom": [[6.782, 2.084, 7.642], [7.299, 6.076, 10.286], [2.41, 1.189, 8.44], [6.141, 0.869, 5.403], [1.765, 5.016, 12.555], [6.708, 7.78, 6.671], [4.346, 7.096, 18.574], [9.919, 4.927, 19.301], [10.357, 5.186, 10.005], [6.947, 8.814, 12.042], [0.69, 4.152, 13.477], [4.824, 8.987, 5.524], [7.979, 6.825, 7.089], [5.039, 2.18, 12.108], [4.715, 6.201, 9.959], [9.344, 4.106, 10.489], [10.348, 5.186, 8.324], [2.475, 0.423, 9.911], [8.392, 7.213, 9.96], [9.706, 1.882, 8.045], [1.498, 0.907, 11.049], [7.972, 8.872, 13.262], [7.958, 8.556, 10.769], [5.014, 4.557, 7.84], [5.277, 0.841, 11.205], [10.426, 5.354, 6.709], [1.465, 5.712, 6.257], [0.798, 3.078, 14.758], [2.068, 9.342, 9.525], [2.702, 5.34, 8.535], [5.573, 4.86, 11.99], [10.083, 3.88, 6.153], [1.983, 3.282, 15.784], [9.359, 0.531, 8.879], [7.016, 2.098, 6.03], [4.957, 0.007, 6.131], [5.346, 5.989, 5.581], [6.513, 0.741, 8.5], [1.21, 9.049, 8.163], [5.143, 7.518, 6.191], [9.977, 2.309, 6.499], [8.734, 7.993, 15.572], [0.908, 0.952, 19.201], [0.138, 3.612, 18.597], [9.336, 6.486, 6.214], [7.905, 10.429, 8.518], [3.952, 0.261, 10.533], [2.366, 6.455, 7.408], [0.948, 1.643, 6.164], [6.045, 10.138, 11.977], [6.202, 1.277, 9.972], [7.331, 5.355, 7.278], [9.876, 6.768, 10.447], [8.602, 1.874, 5.69], [4.098, 3.649, 10.162], [1.222, 7.476, 7.953], [6.362, 3.542, 5.63], [3.753, 7.246, 7.054], [2.174, 0.802, 6.844], [5.9, 6.148, 11.053], [5.979, 4.816, 6.559], [10.334, 9.829, 8.438], [5.356, 10.391, 7.729], [4.13, 4.898, 9.156], [1.809, 9.721, 6.816], [1.222, 5.051, 10.986], [4.458, 3.646, 11.76], [3.577, 0.885, 6.023], [9.384, 0.648, 10.461], [3.126, 4.064, 12.548], [7.691, 9.062, 14.921], [8.545, 7.534, 8.409], [7.761, 5.408, 22.786], [6.162, 8.588, 15.156], [2.509, 6.527, 23.082], [5.997, 3.969, 20.258], [7.217, 7.619, 18.008], [9.511, 1.276, 23.083], [7.883, 4.251, 16.466], [7.759, 7.934, 22.593], [2.569, 6.673, 21.026], [4.259, 3.944, 24.182], [4.251, 2.687, 22.599], [6.01, 7.9, 24.545], [2.509, 1.279, 23.084], [4.223, 1.577, 18.869], [6.011, 6.526, 23.077], [4.259, 9.193, 24.18], [2.512, 5.093, 24.612], [10.319, 6.002, 16.605], [5.18, 4.09, 14.634], [0.756, 7.934, 22.596], [9.362, 0.166, 19.235], [2.774, 0.175, 19.496], [4.322, 2.932, 20.481], [6.013, 5.092, 24.606], [0.758, 2.685, 22.601], [7.53, 9.646, 19.797], [5.229, 7.934, 16.971], [6.01, 1.276, 23.082], [9.51, 2.649, 24.554], [2.507, 7.901, 24.552], [6.01, -0.16, 24.609], [2.511, -0.158, 24.61], [4.259, 0.162, 22.79], [7.759, 2.684, 22.598], [8.565, 5.681, 18.812], [8.41, 6.28, 16.805], [7.639, 2.909, 20.52], [0.784, 2.661, 20.349], [6.003, 0.278, 19.184], [4.56, 9.735, 20.172], [9.413, 6.784, 21.023], [0.759, 9.189, 24.181], [7.76, 9.189, 24.179], [9.51, -0.161, 24.61], [1.128, 1.698, 13.805], [7.613, 1.699, 18.852], [6.07, 7.035, 20.829], [8.395, 1.783, 16.275], [9.442, 0.572, 17.352], [7.76, 0.159, 22.792], [4.163, 7.744, 20.388], [7.821, 7.589, 19.97], [9.509, 7.898, 24.548], [0.746, 7.574, 20.475], [4.653, 4.009, 17.369], [7.761, 3.942, 24.178], [6.004, 1.502, 20.942], [9.509, 5.092, 24.608], [3.717, 0.37, 13.857], [0.76, 3.941, 24.185], [0.666, 5.967, 19.311], [6.009, 2.652, 24.55], [9.917, 8.782, 19.485], [0.76, 0.158, 22.791], [0.762, 5.406, 22.792], [2.508, 2.651, 24.555], [9.512, 6.525, 23.079], [4.251, 7.936, 22.596], [2.607, 1.381, 21.022], [4.259, 5.41, 22.791], [2.206, 8.83, 19.736], [3.558, 7.467, 15.96], [6.395, 2.284, 16.243], [6.19, 6.067, 16.149], [9.79, 2.706, 15.183], [4.523, 6.512, 14.068], [2.038, 0.153, 14.183], [1.04, 7.554, 15.338], [4.145, 1.493, 16.274], [5.203, 9.932, 17.519], [2.104, 6.392, 13.267], [2.225, 4.91, 17.706], [5.934, 7.48, 12.024], [1.997, 10.414, 15.904], [9.466, 4.037, 20.636], [9.456, 1.448, 20.88], [0.09, 9.237, 11.318], [7.955, 0.155, 15.177], [10.163, 2.411, 11.758], [5.961, 4.175, 16.196], [2.544, 3.707, 20.003], [1.244, 9.251, 13.435]]}, "run_times": ["melt and quench of 2 cells with the learned potential PET-MAD, 64 runs (164 atoms): 2,013 to 4,847 s each on 4 vCPUs (AMD EPYC, Intel Xeon).", "r²SCAN relaxation, 128 runs (164 atoms): 104 to 1,006 s each on 16 vCPUs (AMD EPYC, Intel Xeon).", "HSE06 single point, 4 runs (164 atoms): 482 to 941 s each on 16 vCPUs (AMD EPYC, Intel Xeon)."]}